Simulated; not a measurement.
{"formula": "LiSrGe2", "space_group": "Pnma", "property": "phonon-limited electrical resistivity", "method": {"name": "An attempt at harmonic phonons and their coupling to the electrons by linear response in r²SCAN, without spin–orbit coupling, and then at the Boltzmann equation, whose result our own script scales to the converged plasma energy", "program": "dft"}, "notes": ["The DFT code relaxed the crystal again in r²SCAN, where its volume is the same. Linear response gave its harmonic phonons and their coupling to the electrons, on a mesh that stands for a supercell 11 Å wide. The electrons' smearing of 0.4 eV, with which the phonons were calculated, can hide a weak charge-density wave. For the sums over the Fermi surface, the phonons and their coupling were interpolated onto a much denser mesh."], "caution": "Some of these results are doubtful; see the notes after them.", "values": {"resistivity_300K_microohm_cm": null}, "structure": {"cell": {"a": 7.159, "b": 4.471, "c": 11.57}, "sites": [["Li", "4c", 0.1237, 0.25, 0.0607], ["Sr", "4c", 0.1368, 0.25, 0.356], ["Ge", "4c", 0.0362, 0.25, 0.8386], ["Ge", "4c", 0.1926, 0.25, 0.6453]], "relaxed_in": "r²SCAN", "starting_structure": "a calculated one from the Materials Project"}, "ground_state": {"method": "r²SCAN", "program": "dft", "energy_above_hull_meV_per_atom": 0, "magnetic_order": "none"}, "notes_on_the_results": {"notes": ["No value is given. Its Fermi surface has features that are too fine for the mesh. There were 2 runs, in which the phonons' mesh, the k-points and the Fermi surface's mesh stood for supercells of the following widths. At 11, 34 and 92 Å, the Fermi surface wasn't well resolved, and λ was 0.40. At 11, 34 and 137 Å, the same happened. No larger mesh was tried, by our limits on a calculation's memory and time.", "The run's numbers follow all the same. They may be far off.", "By the Boltzmann equation, phonons give a perfect crystal 35.8 μΩ cm at 300 K, as the inverse of its mean conductivity. It is 28.8 along a, 22.8 along b and 185 along c.", "Carriers, in r²SCAN: a plasma energy of 3.14 eV, 0.29 states per eV per atom at the Fermi level, and a root mean square speed of 0.55 × 10⁶ m/s. The plasma energy is a root mean square over directions. It is 3.48 along a, 3.95 along b and 1.37 along c. The density of states is averaged over much less than 0.1 eV, and a mean over that range differs from it.", "Scattering: λ = 0.40, and λ_tr = 0.38 with each collision counted by how much it turns the current. Half of λ_tr comes from phonons under 14.0 meV. The lifetime, by Drude's formula, is 13.9 fs.", "In μΩ cm, the resistivity is 1207 λ_tr over the square of the plasma energy in eV, times 0.94 for how fully 300 K excites the phonons, and times 0.81 for the rest: the current favours the states that scatter least, and the bands change within kT of the Fermi level. With only the temperature and the phonons' excitation changed, as in Ziman's formula, it rises by 0.369% per K at 300 K, and falls to 5.50 μΩ cm at 77 K, where that formula errs high. Half of the resistivity at 77 K comes from phonons under 12.6 meV.", "The mean free path, weighted by the current, is 9.44 nm. A square wire 8 nm wide along b, the best of three directions at right angles, would have 50.0 μΩ cm, if its walls scatter every electron diffusely. Wires in other directions may differ: in our two tests on cubic metals, they gave up to 7% more in NiAl, and about twice as much in ReO₃.", "By Drude's formula, the resistivity is scaled from the plasma energy on the Fermi surface's mesh to the converged one. The mean free path isn't scaled, and its change with the mesh isn't given. With an eighth of the points on the mesh for the Fermi surface, the resistivity comes out within 1%, and the wire's differs by under 1%. The density of states on the mesh for the Fermi surface is 12% above the converged one, so λ is probably about as much too high. The figure that is given for the states at the Fermi level is the converged one, and not the mesh's. These numbers are from the run at 11, 34 and 137 Å. At q = (0, 0, 0.5), q = (0, 0.5, 0.5), q = (0.5, 0, 0), q = (0.5, 0, 0.5), q = (0.5, 0.5, 0) and q = (0.5, 0.5, 0.5) in the reciprocal axes of the cell that is given, where a distortion would double the primitive cell, the phonons are merely interpolated, so an instability there could be missed.", "The Fermi level lies on a narrow peak, where the density of states is 32% above its mean over about 0.2 eV either way. The smeared phonons don't feel that peak, and scattering would wash it out, so λ may be too high."], "on_the_method": {"known_error": "In our tests it gave 0.35 to 1.6 times the measured resistivities of 37 compounds, and typically 0.85 times. Those runs had passed the checks that this one failed."}}, "run_times": {"this_property": ["r²SCAN single point (16 atoms, 30 k-points): 21 s on 4 vCPUs (Intel Xeon).", "r²SCAN single point (16 atoms, 240 k-points): 19 s on 16 vCPUs (Intel Xeon).", "r²SCAN relaxation (16 atoms, 120 k-points, 2 steps): 13 s on 16 vCPUs (Intel Xeon).", "r²SCAN DFPT electron–phonon coupling with its ground state, Boltzmann resistivity and Eliashberg equations, 2 runs (16 atoms, 108 k-points, 4-point q-mesh): 2.5 h (2,048-point fine k- and q-mesh) and 2.7 h (6,912-point fine k- and q-mesh) on 60 vCPUs (Intel Xeon).", "Together these used 310 vCPU-hours."]}}